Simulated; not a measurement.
{"formula": "BaIrCu2", "space_group": "R3m", "property": "Mössbauer parameters", "of": {"nucleus": "193Ir"}, "method": {"name": "r²SCAN", "program": "dft", "known_error": "These runs use's own PAW data, which differ from the ground state's."}, "notes": ["Spin–orbit coupling is left out, which can move the gradients at and beside Ir. In our tests it moved some heavy elements' by next to nothing, and Bi's in Bi₂Se₃ by over half."], "structure": {"cell": {"a": 4.317, "c": 16.316}, "sites": [["Ba", "3a", 0, 0, 0], ["Ir", "3a", 0, 0, 0.1823], ["Cu", "3a", 0, 0, 0.5062], ["Cu", "3a", 0, 0, 0.82]], "relaxed_in": "r²SCAN", "starting_structure": "a calculated one from the Alexandria database"}, "values": {"sites": {"Ir": {"isomer_shift_mm_per_s": 1.15, "quadrupole_splitting_mm_per_s": 3.93, "Vzz_1e21_V_per_m2": 25.5, "asymmetry": 0, "Vzz_axis": "along c"}}}, "ground_state": {"method": "r²SCAN", "program": "dft", "energy_above_hull_meV_per_atom": 71, "magnetic_order": "none"}, "notes_on_the_results": {"notes": ["The parameters are for atoms at rest. Velocities are for the γ ray of 73 keV. The splitting has the sign of eQVzz, for the ground level's tabulated quadrupole moment Q of +751 mb (Stone, IAEA, INDC(NDS)-0833, 2021).", "By Löwdin's projections in the DFT code, Ir's d orbitals hold 8.34 electrons, and dxy + dx²−y² − (dxz + dyz)/2 − dz² is −0.20, with z along the axis of Vzz. These counts move charge from anions to cations, so they compare only between sites with like neighbours, and to about 0.03 electron. A positive imbalance makes Vzz more positive, but uneven p orbitals, which aren't counted, often outweigh it.", "The isomer shift is against Ir metal, from the density at the nucleus by a straight line that is fitted to the measured shifts of 7 sites. So few sites make the known error itself unsure, and five of them are complex ions, which we calculated in salts of our own choice."]}, "run_times": {"this_property": ["r²SCAN single point with electric field gradients (4 atoms, 12,544 k-points): 4.0 min on 4 vCPUs (Intel Xeon).", "r²SCAN single point with electric field gradients on a coarser k-mesh as a check (4 atoms, 5,324 k-points): 86 s on 4 vCPUs (Intel Xeon).", "r²SCAN single point (4 atoms, 2,560 k-points): 66 s on 4 vCPUs (Intel Xeon).", "Together these used 26 vCPU-minutes."]}}